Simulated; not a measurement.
{"fragment": "cyclo[C(CH2CH3)CH2CH2CHCH]", "formula": "C7H11", "face": "NiAl(110)", "about": "Part of a network of reactions for the thermal atomic layer deposition of NiAl on itself. The slab was cut from the crystal at rev-vdW-DF2's lattice (a = 2.881 Å), and is 6.2 Å thick, with its lowest 50% of atoms held and Al and Ni outermost. In rev-vdW-DF2 it had the lowest surface energy of 8 endings of 5 low-index faces that aren't polar, each in its smallest cell, at chemical potentials midway between those of the film's equilibria with its two neighbouring solids. In rev-vdW-DF2's tests of this slab with Cl, CO and an adatom, a finer k-mesh than the energies' moved an energy of adsorption by up to 0.02 eV (1.2%), a wider cell (where the site was the same) by 0.01 eV (1.1%), and more held layers by 0.04 eV (2.9%), where the percentages are of those energies' mean size.", "method": "Plane-wave PAW DFT. rev-vdW-DF2 made the structures and vibrations, from starts that learned potentials proposed, and r²SCAN+rVV10, optB88-vdW and RPBE are single points on those structures. optB88-vdW is close kin to rev-vdW-DF2, so their agreement shows little, and RPBE has no dispersion, so it binds large fragments too weakly. A star marks what is adsorbed. Each fragment is alone in its cell on a clean face, where a film that grows is crowded and rough. Energies are electronic, with no zero-point energy unless they say so. The slab is Al32Ni32, with its lowest 32 atoms held, in a cell of 0.94 nm² by 25 Å, with a dipole correction. Its k-mesh is 2×2 shifted for structures and 3×3 for energies, which are extrapolated from a Gaussian smearing of 0.2 eV. Each energy had a search for lower electronic states. rev-vdW-DF2's also tested for a magnet, and the other methods have spin only where it found one. Free molecules and solids were relaxed in rev-vdW-DF2 too, in cells and meshes of their own, and each method has one cutoff for them and the slab. Atoms count as bonded within 1.22 times the sum of their covalent radii plus 0.1 Å, and hollows of different stacking aren't told apart. Wavenumbers are with the slab held still, so by the reduced mass the stretch of a bond to one of its atoms is too low, by up to about half where that atom is much the lighter.", "search": "The learned potential PET-MAD relaxed 112 starts, which were made by docking it at random sites. It then tried 96 changes to the lowest. Another learned potential relaxed 144 more starts. DFT relaxed 5 of the proposed structures.", "known_errors": ["Against 9 binding energies of H, O and small molecules on Ru, Rh and Ir, derived from measurements, the mean absolute error was 0.33 eV (29% of the mean size) in rev-vdW-DF2, 0.49 (43%) in r²SCAN+rVV10, 0.33 (29%) in optB88-vdW and 0.29 (25%) in RPBE. In rev-vdW-DF2, all of them were too strong. RPBE's error is mostly that of NH₃ and two alkanes, which it binds too weakly or not at all. In rev-vdW-DF2, 7 differences between them of over 0.2 eV (0.61 on average) were 25% off, and 100% had the right sign. So rev-vdW-DF2 missed our pass mark (0.2 eV and 25%, with differences under 50% off and 85% right in sign). Trends between faces are barely tested. No measured case had a halogen, a precursor or a large ligand, or was on Mo or a compound.", "A random 75 early fragments were searched again, about three times as hard and from another seed. In rev-vdW-DF2 that found a state over 0.1 eV lower (3% of a mean formation energy) in 6 of them, by at most 0.8 eV. The larger ones among them had had about 50 to 65 starts on PET-MAD, where later ones have 112."], "first_starts_that_became_something_else_on_PET-MAD": {"cyclo[C(CH2CH3)CCHCH2CH2]* + H*": 1, "[CH3][CH2][C]12[CH][CH]1[CH2][CH2]2*": 1}, "formation_energy_eV": {"reaction": "7 CH4(g) → cyclo[C(CH2CH3)CH2CH2CHCH]* + 8.5 H2(g)", "rev-vdW-DF2": 6.02, "r²SCAN+rVV10": 6.85, "optB88-vdW": 5.9, "RPBE": 8.07, "range": "2.17 eV, 32% of their mean size (0.95 eV without RPBE)", "signs": "agree"}, "in_rev-vdW-DF2": {"bonded": "C to 1 Al", "bonds_to_the_slab_Å": {"C11–Al(s)": [2.11]}, "own_bonds_Å": {"C1–C5": 1.53, "C5–C8": 1.49, "C8–C9": 1.36, "C9–C11": 1.48, "C11–C13": 1.54, "C8–C16": 1.51, "C13–C16": 1.53}, "bader_charge_e": -0.57, "bader_charges_e": {"C1": 0.02, "C5": 0.05, "C8": -0.06, "C9": -0.11, "C11": -0.5, "C13": 0.04, "C16": 0.01}, "work_function_eV": {"clean": 4.89, "with_it": 4.33}, "largest_move_of_a_slab_atom_Å": 0.27, "poses_and_their_eV_above_it_on_the_structures_mesh": [["C to 1 Al", 0.0], ["C to 1 Ni", 0.06], ["C to 1 Al", 0.06], ["C to 1 Ni", 0.09]], "structure_Å": "C1 0.00 0.00 3.68; H2 -0.24 0.79 4.41; H3 -0.51 -0.92 4.00; H4 -0.43 0.30 2.71; C5 1.51 -0.22 3.58; H6 1.91 -0.56 4.55; H7 1.72 -1.06 2.88; C8 2.29 0.97 3.14; C9 1.85 2.19 2.71; H10 0.80 2.47 2.63; C11 2.96 3.10 2.37; H12 2.78 4.15 2.63; C13 4.17 2.45 3.07; H14 5.14 2.65 2.58; H15 4.24 2.84 4.10; C16 3.80 0.96 3.10; H17 4.13 0.47 2.14; H18 4.27 0.39 3.91; Al(s) 3.17 3.16 0.27"}, "run_times": ["a search for a fragment's poses with the learned potential PET-MAD (82 atoms): 695 s on 16 vCPUs (AMD EPYC).", "relaxations with a learned potential, and not DFT (82 atoms): 28 s on one shared H100.", "rev-vdW-DF2 relaxation of a slab, 6 runs (64 to 82 atoms): 23 to 343 s each on 16 vCPUs (AMD EPYC).", "rev-vdW-DF2 single point on a slab, with a search for lower electronic states, 4 runs (64 to 82 atoms): 12 to 238 s each on 16 vCPUs (AMD EPYC).", "r²SCAN+rVV10 single point on a slab, with a search for lower electronic states, 2 runs (64 to 82 atoms): 68 to 155 s each on 16 vCPUs (AMD EPYC).", "optB88-vdW single point on a slab, with a search for lower electronic states, 2 runs (64 to 82 atoms): 25 to 58 s each on 16 vCPUs (AMD EPYC).", "RPBE single point on a slab, with a search for lower electronic states, 2 runs (64 to 82 atoms): 17 to 20 s each on 16 vCPUs (AMD EPYC).", "rev-vdW-DF2 force constants of an adsorbate by finite differences in the DFT code, 3 runs (82 atoms): 298 to 721 s each on 16 vCPUs (AMD EPYC)."]}